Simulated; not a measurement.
{"formula": "CuAuSn2Se4", "space_group": "Fmm2", "property": "Mössbauer parameters", "of": {"nucleus": "119Sn"}, "method": {"name": "r²SCAN+rVV10", "program": "dft", "known_error": "In our tests its isomer shifts missed 27 measured ones by 0.12 mm/s on average, and its splittings were typically a quarter off, and too large for tin(II)."}, "notes": ["The parameters are for atoms at rest. Velocities are for the γ ray of 23.87 keV. The splitting has the sign of eQVzz, for the excited level's tabulated quadrupole moment Q of −132 mb (Stone, IAEA, INDC(NDS)-0833, 2021).", "The isomer shift is against CaSnO₃ or SnO₂, from the density at the nucleus by a straight line that is fitted to the measured shifts of 27 sites. How well it ranks similar crystals hasn't been tested.", "Spin–orbit coupling is left out, which can move the gradients at and beside Au and Sn. In our tests it moved some heavy elements' by next to nothing, and Bi's in Bi₂Se₃ by over half."], "caution": "The crystal's structure or ground state is in some doubt; see the notes after the results.", "structure": {"cell": {"a": 8.406, "b": 10.779, "c": 8.645}, "sites": [["Cu", "4a", 0, 0, 0], ["Au", "4a", 0, 0, 0.3273], ["Sn", "8b", 0.25, 0.25, 0.2187], ["Se", "8c", 0, 0.2227, 0.0198], ["Se", "8d", 0.2132, 0, 0.7948]], "relaxed_in": "r²SCAN+rVV10", "starting_structure": "a calculated one from the Alexandria database"}, "values": {"sites": {"Sn": {"isomer_shift_mm_per_s": 2.92, "quadrupole_splitting_mm_per_s": 0.34, "Vzz_1e21_V_per_m2": -4.06, "asymmetry": 0.24, "Vzz_axis": "at 81° to its shortest bond (to Se)"}}}, "ground_state": {"method": "r²SCAN+rVV10", "program": "dft", "energy_above_hull_meV_per_atom": 136, "magnetic_order": "none"}, "notes_on_the_results": {"notes": ["By Löwdin's projections, Sn's valence shell holds 1.67 s and 1.91 p electrons, of which the p orbital along the axis of Vzz holds 0.66 electrons, and the two across it 0.63 each on average. These counts move charge from anions to cations, so they compare only between sites with like neighbours, and to about 0.03 electron. In our tests an imbalance of under 0.2 electron followed the gradient poorly. In a few test crystals an s electron was worth about +3.6 mm/s of shift, and a p electron −0.4.", "The remaining notes are on the crystal's structure and ground state.", "The crystal's relaxation moved far from the starting structure."]}, "run_times": {"this_property": ["r²SCAN+rVV10 single point with electric field gradients, 2 runs (8 atoms): 24 s (972 k-points) and 43 s (2,000 k-points) on 16 vCPUs (AMD EPYC).", "r²SCAN+rVV10 single point (8 atoms, 432 k-points): 59 s on 4 vCPUs (AMD EPYC).", "Together these used 22 vCPU-minutes."]}}